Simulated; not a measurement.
{"formula": "CuBO2", "space_group": "I-42d", "property": "phonon spectrum", "method": {"name": "harmonic phonons by finite displacements in r²SCAN", "program": "The DFT code for the forces and phonopy 4.13 for the interpolation, with our own scripts for the force constants and sums", "known_error": "In our tests of r²SCAN on insulators without moments, the highest optical frequency at Γ, without any longitudinal shift, was typically 1.3% from the measured one (91 crystals) and the entropy at 298 K 1.2% (62), with nine in ten within about 6 and 4%, but one soft polar mode was 30% too low."}, "notes": ["The force constants are from frozen waves at 10 distinct wavevectors, on a superlattice that is at least 12 Å across.", "The LO–TO splitting is from Born charges and ε∞ found by perturbation theory with r²SCAN.", "The optical frequencies at Γ are without the shift of the longitudinal modes.", "The sums over the modes are given whether or not the crystal survives to each temperature, and leave out anharmonicity and thermal expansion.", "An instability between the calculated wavevectors could be missed, as could a weak one to a uniform strain.", "The Debye temperature is that of a Debye spectrum with the same mean frequency, and can lie far from the usual one, which rests on the sound waves.", "The dispersion's lines are in the reciprocal axes of the conventional cell, and run from Γ up to the wave that doubles the primitive cell. A point with * is interpolated, which is least sure for the lowest branches, and can make a real mode imaginary. At ζ = 0 the longitudinal modes have their shift for that direction.", "Wavevectors q are in the reciprocal axes of the conventional cell.", "The remaining notes are on the crystal's structure and ground state.", "r²SCAN binds monovalent Cu in oxides too weakly against divalent Cu and the metal, by about 0.1 eV for each Cu atom in our test against measurement. So it makes Cu₂O unstable against CuO and Cu, though the real one is stable.", "r²SCAN puts Cu's and Ag's filled d levels too high, so such a compound's gap is typically 0.8 to 1.5 eV too narrow, and can close."], "structure": {"cell": {"a": 4.326, "c": 6.856}, "sites": [["Cu", "4a", 0, 0, 0], ["B", "4b", 0, 0, 0.5], ["O", "8d", 0.3694, 0.25, 0.125]], "relaxed_in": "r²SCAN", "starting_structure": "a guess, made by putting other elements into a known structure and scaling its cell"}, "values": {"has_imaginary_modes": false, "highest_frequency_cm-1": 1062, "optical_frequencies_at_gamma_cm-1": [108, 108, 109, 147, 213, 213, 346, 346, 513, 546, 604, 606, 695, 695, 800, 800, 805, 879, 885, 885, 940], "highest_longitudinal_frequency_at_gamma_cm-1": 1062, "frequencies_at_zone_boundary_cm-1": {"q = (1/2, 0, 1/2)": [84, 89, 108, 126, 128, 148, 198, 202, 377, 381, 408, 440, 532, 534, 603, 621, 683, 800, 803, 842, 887, 911, 955, 1052], "q = (1/2, 1/2, 0)": [95, 95, 113, 113, 119, 119, 289, 289, 362, 362, 433, 433, 494, 494, 606, 606, 765, 765, 812, 812, 904, 904, 999, 999], "q = (0, 0, 1)": [102, 102, 105, 105, 127, 127, 254, 254, 423, 423, 455, 455, 528, 528, 531, 531, 726, 726, 804, 804, 954, 954, 1015, 1015]}, "dispersion_cm-1": {"(ζ, 0, 0)": {"ζ = 0": [0, 0, 0, 108, 108, 109, 147, 213, 249, 346, 347, 513, 546, 604, 606, 695, 717, 800, 805, 836, 879, 885, 940, 1062], "ζ = 1/4*": [47, 83, 103, 107, 117, 130, 192, 231, 267, 337, 349, 491, 529, 595, 605, 681, 716, 794, 804, 851, 855, 887, 966, 1055], "ζ = 1/2": [76, 101, 111, 121, 133, 150, 200, 298, 301, 384, 390, 424, 505, 581, 595, 650, 699, 765, 803, 820, 888, 928, 991, 1029], "ζ = 3/4*": [91, 103, 111, 118, 131, 135, 216, 295, 357, 403, 431, 465, 494, 553, 560, 598, 700, 734, 804, 808, 933, 975, 996, 1006], "ζ = 1": [102, 102, 105, 105, 127, 127, 254, 254, 423, 423, 455, 455, 528, 528, 531, 531, 726, 726, 804, 804, 954, 954, 1015, 1015]}, "(ζ, ζ, 0)": {"ζ = 0": [0, 0, 0, 108, 108, 109, 147, 213, 249, 346, 347, 513, 546, 604, 606, 695, 717, 800, 805, 836, 879, 885, 940, 1062], "ζ = 1/8*": [43, 49, 101, 105, 106, 116, 179, 227, 251, 336, 349, 504, 536, 601, 604, 688, 725, 797, 804, 844, 860, 887, 956, 1057], "ζ = 1/4": [70, 82, 103, 104, 130, 147, 237, 253, 280, 332, 369, 476, 504, 591, 593, 668, 739, 787, 805, 832, 864, 895, 976, 1041], "ζ = 3/8*": [88, 95, 106, 107, 131, 131, 266, 289, 320, 366, 426, 436, 464, 552, 590, 640, 754, 774, 808, 818, 888, 904, 988, 1018], "ζ = 1/2": [95, 95, 113, 113, 119, 119, 289, 289, 362, 362, 433, 433, 494, 494, 606, 606, 765, 765, 812, 812, 904, 904, 999, 999]}, "(0, 0, ζ)": {"ζ = 0": [0, 0, 0, 108, 108, 109, 173, 213, 213, 346, 346, 513, 546, 604, 657, 695, 695, 800, 800, 879, 885, 885, 940, 1007], "ζ = 1/4*": [42, 42, 81, 108, 111, 111, 191, 225, 225, 350, 350, 506, 537, 601, 666, 674, 674, 803, 803, 850, 897, 897, 961, 1009], "ζ = 1/2": [76, 76, 106, 109, 117, 117, 247, 247, 263, 371, 371, 488, 522, 589, 626, 626, 684, 801, 805, 805, 923, 923, 988, 1013], "ζ = 3/4*": [97, 97, 104, 108, 123, 123, 254, 254, 352, 418, 418, 463, 515, 562, 569, 569, 703, 757, 804, 804, 945, 945, 1006, 1016], "ζ = 1": [102, 102, 105, 105, 127, 127, 254, 254, 423, 423, 455, 455, 528, 528, 531, 531, 726, 726, 804, 804, 954, 954, 1015, 1015]}}, "density_of_states": {"bin_width_cm-1": 100, "percent_of_modes": [8, 18, 8, 9, 9, 8, 9, 6, 12, 10, 4]}, "mean_frequency_cm-1": 497, "mean_frequency_by_element_cm-1": {"Cu": 123, "B": 766, "O": 550}, "debye_temperature_of_the_mean_frequency_K": 954, "widest_gap_cm-1": 0, "zero_point_energy_meV_per_atom": 92.5, "vibrational_free_energy_meV_per_atom": {"50 K": 92, "100 K": 91, "200 K": 83, "298 K": 69, "600 K": -4, "1000 K": -151}, "vibrational_entropy_J_per_K_mol_atoms": {"50 K": 1.3, "100 K": 4.6, "200 K": 10.7, "298 K": 16.2, "600 K": 29.4, "1000 K": 41.0}, "isochoric_heat_capacity_J_per_K_mol_atoms": {"50 K": 3.0, "100 K": 6.5, "200 K": 11.7, "298 K": 15.7, "600 K": 21.5, "1000 K": 23.6}, "isochoric_specific_heat_at_298_K_J_per_g_K": 0.59, "mean_on_site_force_constant_N_per_m": {"Cu": 70, "B": 405, "O": 338}, "rms_displacement_along_one_axis_at_298_K_Å": {"Cu": 0.101, "B": 0.064, "O": 0.069}, "rms_displacement_along_one_axis_at_0_K_Å": {"Cu": 0.049, "B": 0.05, "O": 0.05}, "rms_displacement_by_axis_at_298_K_Å": {"Cu": {"c": 0.115, "perpendicular to c": 0.093}, "B": {"c": 0.065, "perpendicular to c": 0.064}, "O": {"c": 0.073, "perpendicular to c": 0.067}}}, "ground_state": {"method": "r²SCAN", "program": "dft", "energy_above_hull_meV_per_atom": 232, "magnetic_order": "none"}, "notes_on_the_results": {"notes": ["The zone's boundary is listed only where a wave doubles the cell. The softest mode there has 96% of its kinetic energy on Cu, and moves the atoms mostly along c. Cu moves furthest.", "The spectrum has no gap wider than 6 cm⁻¹."]}, "run_times": {"this_property": ["r²SCAN single point, 9 runs (8 atoms, 8×8×8 k-mesh): 11 to 23 s each on 4 vCPUs (AMD EPYC), summing to 2.9 min.", "r²SCAN single point, 60 runs: from 10 s (16 atoms, 256 k-points) to 49 s (32 atoms, 128 k-points) on 16 vCPUs (AMD EPYC), summing to 23 min.", "r²SCAN DFPT permittivity and Born charges with their ground state (8 atoms, 7×7×7 k-mesh, further k-points of its own for the field's response): 13 s on 16 vCPUs (AMD EPYC).", "phonopy, phonon spectrum and thermal properties from given force constants (8 atoms): 4 s on 4 vCPUs (AMD EPYC).", "phonopy, phonon density of states from given force constants (8 atoms): 3 s on 4 vCPUs (AMD EPYC).", "phonopy, phonon dispersion from given force constants (8 atoms): 1 s on 4 vCPUs (AMD EPYC).", "Together these used 6.5 vCPU-hours."]}}